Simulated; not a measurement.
{"formula": "BiSbO4", "space_group": "C2/c", "property": "lattice thermal conductivity", "of": {"temperature_K": 600}, "method": {"name": "the phonons' Boltzmann equation with three-phonon, four-phonon and isotope scattering, and wave-like tunnelling between branches, on forces from r²SCAN", "program": "The DFT code, phono3py 4.13 and FourPhonon 1.3, with our own scripts for the force constants", "known_error": "In our test of r²SCAN near 300 K on 7 crystals with such strongly damped phonons, it was typically a factor of 1.4 from the measured value, and mostly too low."}, "notes": ["The crystal is taken as perfectly ordered, and any mixing of its elements on one kind of site, as in a solid solution, would usually lower the conductivity, and greatly if their masses differ widely.", "The conductivity is a mean over directions, for the perfect lattice as it is at 0 K, whether or not that survives to this temperature.", "The force constants were fitted to the forces in 118 randomly displaced supercells, with Born charges found by perturbation theory with r²SCAN.", "The strongest bonds set the cubic forces' share, which says little of a loosely held atom.", "The carriers' medians are weighted by the heat that each mode carries, and that of the free path needn't be the product of the other two. These medians follow whichever modes still carry the heat, so more scattering can raise them.", "Branches are counted from the lowest at each wavevector.", "The phonons' mesh has 770 wavevectors, and a listed mode's share of the heat is that of all its equivalent wavevectors together. The modes nearest Γ also stand for the longer waves that the mesh misses, so their shares, and those of the lowest frequencies, depend on the mesh.", "Tunnelling between branches is in the conductivity, and is left out of the shares of the heat and of the medians.", "Wavevectors q are in the reciprocal axes of the conventional cell. After ≡ comes the shortest equivalent one.", "The vibrations are calculated without spin–orbit coupling, which can shift them with such heavy atoms.", "The remaining notes are on the crystal's structure and ground state.", "A crystal with this formula and space group has been made, but this one began from another, predicted structure, and needn't have the same arrangement of atoms.", "With spin–orbit coupling a gap in r²SCAN is usually too narrow, so it needn't be nearer the real one than the gap without."], "caution": "Some of these results are doubtful; see the notes after them.", "values": {"conductivity_W_per_m_K": 2.5, "conductivity_by_axis_W_per_m_K": {"a": 2.9, "b": 2.0, "c": 3.1}, "principal_conductivities_W_per_m_K": [2.0, 2.2, 3.2], "isotopically_pure_conductivity_W_per_m_K": 2.5, "conductivity_in_100_nm_grains_W_per_m_K": 2.0, "conductivity_by_axis_within_one_100_nm_grain_W_per_m_K": {"a": 2.4, "b": 1.6, "c": 2.5}, "frequency_below_which_heat_is_carried_in_100_nm_grains_cm-1": {"50%": 68, "90%": 424}, "percent_of_heat_by_the_lowest_three_branches_in_100_nm_grains": 56, "lattice_thermal_diffusivity_mm2_per_s": 0.86, "isochoric_heat_capacity_MJ_per_m3_K": 2.87, "heat_carriers": {"median_free_path_nm": 15, "median_speed_km_per_s": 2.4, "median_lifetime_ps": 6.2, "percent_of_heat_capacity_that_carries_half_the_heat": 0.72}, "frequency_below_which_heat_is_carried_cm-1": {"50%": 53, "90%": 377}, "percent_of_heat_by_frequency_cm-1": {"0 to 50": 49, "50 to 100": 23, "100 to 150": 7, "150 to 200": 2, "200 to 250": 2, "250 to 300": 3, "300 to 350": 2, "350 to 400": 3, "400 to 450": 2, "450 to 500": 2, "over 500": 5}, "percent_of_heat_by_branch": {"1": 14, "2": 27, "3": 24, "4": 5, "5": 2, "6": 1, "7 to 36": 27}, "modes_that_carry_the_most_heat": [{"branch": 3, "at": "q = (0, 1/5, 0)", "equivalent_wavevectors": 2, "frequency_cm-1": 29, "speed_km_per_s": 4.7, "lifetime_ps": 34, "percent_of_heat": 3.9}, {"branch": 3, "at": "q = (1/7, 0, −1/11)", "equivalent_wavevectors": 2, "frequency_cm-1": 41, "speed_km_per_s": 5.5, "lifetime_ps": 18, "percent_of_heat": 3.4}, {"branch": 3, "at": "q = (1/7, 1/5, −1/11)", "equivalent_wavevectors": 4, "frequency_cm-1": 49, "speed_km_per_s": 5.0, "lifetime_ps": 10, "percent_of_heat": 2.6}, {"branch": 2, "at": "q = (0, 0, 1/11)", "equivalent_wavevectors": 2, "frequency_cm-1": 20, "speed_km_per_s": 2.7, "lifetime_ps": 50, "percent_of_heat": 2.3}, {"branch": 3, "at": "q = (0, 0, 1/11)", "equivalent_wavevectors": 2, "frequency_cm-1": 38, "speed_km_per_s": 5.0, "lifetime_ps": 14, "percent_of_heat": 2.1}, {"branch": 2, "at": "q = (0, 1/5, 1/11)", "equivalent_wavevectors": 4, "frequency_cm-1": 25, "speed_km_per_s": 2.5, "lifetime_ps": 32, "percent_of_heat": 2.1}, {"branch": 2, "at": "q = (1/7, 1/5, −1/11)", "equivalent_wavevectors": 4, "frequency_cm-1": 28, "speed_km_per_s": 2.8, "lifetime_ps": 22, "percent_of_heat": 1.7}, {"branch": 1, "at": "q = (0, 1/5, 1/11)", "equivalent_wavevectors": 4, "frequency_cm-1": 24, "speed_km_per_s": 2.5, "lifetime_ps": 27, "percent_of_heat": 1.7}], "heat_capacity_weighted_anharmonic_linewidth_percent_of_frequency": 4.1, "cubic_forces_at_classical_thermal_displacements_percent_of_harmonic": 19, "four_phonon_percent_of_heat_carrying_phonons_scattering": 11, "tunnelling_percent_of_conductivity": 18}, "structure": {"cell": {"a": 7.124, "b": 11.054, "c": 5.034, "beta": 125.39}, "sites": [["Bi", "4e", 0, 0.1526, 0.25], ["Sb", "4e", 0, 0.5849, 0.25], ["O", "8f", 0.152, 0.2899, 0.6612], ["O", "8f", 0.2064, 0.462, 0.2172]], "relaxed_in": "r²SCAN", "starting_structure": "a calculated one from the Alexandria database"}, "ground_state": {"method": "r²SCAN", "program": "dft", "energy_above_hull_meV_per_atom": 61, "magnetic_order": "none"}, "notes_on_the_results": {"notes": ["The direction of the lowest principal value lies along b.", "The conductivity would be 10% higher without four-phonon scattering, and unchanged in the relaxation-time approximation.", "Our own correction for the longest sound waves, which phono3py's mesh samples poorly, gives 12% of the conductivity.", "The grains' walls are taken to scatter every phonon. The conductivity in grains includes 0.45 W/(m K) of tunnelling, which was calculated again with the walls' scattering added to the modes' widths. The values by axis within one grain include tunnelling.", "Tunnelling isn't calculated again for the mean values without four-phonon scattering and with one isotope of each element, but is held at 0.45 W/(m K).", "By the fitted force constants, the lowest optical mode at Γ is 77 cm⁻¹, moving the atoms mostly along c, with 95% of its kinetic energy on Bi; and the lowest mode of the waves that double the cell, at the zone-boundary point q = (1, 0, 0) ≡ (0, 1, 0), is 40 cm⁻¹, with 94% of its kinetic energy on Bi. Under 40 cm⁻¹ the fit can be off by tens of cm⁻¹, and can hide a weak instability. A mode can be low because its atoms are heavy, so these shares needn't show which atom is held most loosely.", "At 600 K its phonons are strongly damped. Heat then also shifts their frequencies, which is left out, and can change the value by a third or more.", "A separate calculation of its harmonic spectrum, by frozen waves, found no imaginary mode at its own wavevectors.", "The remaining notes are on the crystal's structure and ground state.", "The crystal lies 61 meV per atom above another structure of this formula, a measured one (COD 1558107) in space group C2/c too but with its atoms arranged differently.", "Without spin–orbit coupling, a wide gap in r²SCAN of an oxide of Bi is typically within about 10% of the measured edge of absorption."]}, "run_times": {"this_property": ["Drawing of randomly displaced supercells: 1 s on 4 vCPUs (AMD EPYC).", "r²SCAN single point, 28 runs: from 7 s to 31 s (both of those: 60 atoms, 6 k-points) on 16 vCPUs, summing to 7.8 min.", "r²SCAN single point, 94 runs: from 11 s (48 atoms, 3 k-points) to 68 s (48 atoms, 2×2×2 k-mesh) on 4 vCPUs (Intel Xeon), summing to 49 min.", "r²SCAN DFPT permittivity and Born charges with their ground state (12 atoms, 90 k-points, further k-points of its own for the field's response): 19 s on 16 vCPUs (Intel Xeon).", "phono3py and FourPhonon, phonon Boltzmann transport with three-phonon scattering and randomly sampled four-phonon processes, after a fit of force constants to given forces (12 atoms, 770 three-phonon q-points): 5.0 min on 16 vCPUs (AMD EPYC).", "Together these used 6.7 vCPU-hours."]}}